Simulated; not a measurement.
{"property": "XPS core-level shifts at a defect", "host": "β-Ga₂O₃", "formula": "Ga2O3", "space_group": "C2/m", "defect": "Al on a site of Ga next to Zr on a site of Ga", "symbol": "Al_Ga–Zr_Ga(+1)", "charge": 1, "series": ["Core-level shifts of Al in β-Ga₂O₃", "Core-level shifts of Zr in β-Ga₂O₃", "Core-level shifts of the host's atoms around a guest on a site of Ga next to Zr on a site of Ga in β-Ga₂O₃"], "method": "Every value is calculated by DFT, and not measured, in the plane-wave PAW program VASP 6.6.1. The cell has 170 sites, on a lattice from r²SCAN in our DFT code, with one mean-value k-point, a cutoff of 410 eV, a finer grid for the density than usual and the PAW files Al_GW, Ga_d_GW, O and Zr_sv. The start is the lowest state of this charge in an earlier search of many sites, shapes and spins, in r²SCAN and HSE06. Its relaxation is in the meta-GGA r²SCAN, as a closed shell. That state's bonds, charges and core levels are used to choose at most three atoms, within 5.5 Å of the defect. On that structure, r²SCAN, the screened hybrid HSE06 and the GGA PBEsol give each one's binding energy as the difference of two total energies (ΔSCF), without and with a whole core hole. Its electron leaves the cell, the valence electrons relax, and the atoms and the other core electrons are held. The hole has no spin, and there is no spin–orbit coupling. Such an energy holds a constant of the PAW file, so only its shift is given, from a reference in the same supercell. Our own code aligns each cell with the perfect one by its far atoms' core levels, and takes out the potential of a charged defect's images, as Kumagai and Oba's point charges (Phys. Rev. B 89, 195205) in the crystal's calculated static permittivity. Bader charges are from critic2, with the smooth valence density summed in the whole density's basins, so they can differ from all-electron ones. The warm-ups start from neutral atoms' density, which in a charged cell draws a harmless warning from VASP's mixer (BRMIX).", "definitions": "A positive shift is to a higher binding energy. It's that between two peaks of one sample, with one Fermi level, in the limit of few defects. A defect that moves the Fermi level also moves all the peaks together, which isn't counted. A charged defect's own potential is counted, with no screening by free carriers or by a nearby defect of the other sign. The initial-state part is from the Kohn–Sham core level in the ground state, and the screening part is the rest, which is negative where the electrons screen the hole better than at the reference. The final state is the one that an SCF with a closed shell reached, and there are no satellites, widths or intensities. Few atoms lie beside a dilute defect, so a shift doesn't show that its peak could be seen. A small v is a vacancy.", "lab_check": "This method missed its lab check, whose mark was a mean miss of 25%. On 36 shifts of a host's atom with one or two known bonds changed, r²SCAN's mean miss was 0.63 eV, or 56% of the measured shifts' mean size (59% in HSE06 and 52% in PBEsol). Of the 34 that were measured at 0.3 eV or more, it gave 33 the right sign and 1 almost no shift, but it gave the smaller shift of Si–H in silicon the wrong sign. All are lines of O, C, Si, Ge or As, so no metal's line was checked, and none was measured at a lone defect in a bulk crystal. They are of the same bond at a surface, at an interface or in a film, where its strain, screening and charge differ. Our shift was too large in 13 of the 14 where our defect was charged (mostly O–H), and too small in 15 of the 22 where it was neutral. On 6 shifts between two forms of a guest, mostly in heavily doped or implanted samples, r²SCAN's mean miss was 2.55 eV (89%), with every sign right. Most of that miss is from two shifts in SiO₂ between forms of opposite charge, which it made about 2.5 times too large.", "known_error": "In our tests in r²SCAN, a cell about twice as large moved 35 shifts at 16 charged defects by a mean 0.02 eV (1.5% of their mean size) and at most 0.08, and 12 shifts at 6 neutral ones by a mean 0.04 eV (6%) and at most 0.15, at a deep defect in silicon. A cutoff of 600 eV with harder PAW files for the light elements moved 20 shifts by a mean 0.01 eV (0.7%). Like atoms' core levels in the perfect cells differ by up to 0.04 eV, and mostly by under 0.01, so a shift of under 0.1 eV means little. Searching 61 defects again, with three times the random moves, found a lower state at 7 of their 183 stable charges (4%).", "notes": ["In our tests on a few gas molecules, the frozen core of this PAW file for Al put two Al 2p shifts a mean 0.15 eV (12%) off all-electron ΔSCF's in PySCF."], "lines": [{"line": "Al 2p", "atom": "Al1", "which": "the defect's own Al", "neighbours_in_r²SCAN": "6 O at 1.86 to 2.03 Å", "Bader_charge_in_r²SCAN_e": 2.53, "against": "the line of Al_Ga(0) in the same crystal", "shift_eV": {"r²SCAN": 0.45, "HSE06": 0.46, "PBEsol": 0.44}, "agreement_between_methods": "The three methods agree on the sign. They span 0.02 eV, or 4% of their mean size.", "parts_in_r²SCAN_eV": {"initial_state": 0.46, "screening": -0.01}, "alignment_and_images_included_in_r²SCAN_eV": 0.37, "reference_sites_in_r²SCAN": [{"neighbours": "6 O at 1.88 to 2.00 Å", "Bader_charge_e": 2.53}]}, {"line": "Zr 3d", "atom": "Zr2", "which": "the defect's own Zr", "neighbours_in_r²SCAN": "6 O at 2.02 to 2.20 Å", "Bader_charge_in_r²SCAN_e": 2.67, "against": "the line of Zr_Ga(+1) in the same crystal", "shift_eV": {"r²SCAN": 0.02, "HSE06": 0.02, "PBEsol": 0.02}, "agreement_between_methods": "The three methods agree that it's within 0.1 eV of zero. They span 0.00 eV.", "parts_in_r²SCAN_eV": {"initial_state": 0.01, "screening": 0.01}, "alignment_and_images_included_in_r²SCAN_eV": -0.02, "reference_sites_in_r²SCAN": [{"neighbours": "6 O at 2.02 to 2.18 Å", "Bader_charge_e": 2.68}]}, {"line": "O 1s", "atom": "O5", "which": "the O whose bonds the defect changes most, or one of several such, which is on or near a site of its own, 1.9 Å from the nearest part of the defect", "neighbours_in_r²SCAN": "1 Ga at 1.87 Å, 1 Al at 1.91 Å and 1 Zr at 2.02 Å", "Bader_charge_in_r²SCAN_e": -1.39, "against": "the line of O on the same kind of site in the perfect crystal", "shift_eV": {"r²SCAN": 0.66, "HSE06": 0.68, "PBEsol": 0.63}, "shift_from_the_mean_line_of_all_its_sites_eV": {"r²SCAN": 0.44, "HSE06": 0.45, "PBEsol": 0.41}, "agreement_between_methods": "The three methods agree on the sign. They span 0.05 eV, or 8% of their mean size.", "parts_in_r²SCAN_eV": {"initial_state": 0.58, "screening": 0.08}, "alignment_and_images_included_in_r²SCAN_eV": 0.37, "reference_sites_in_r²SCAN": [{"share": 0.33, "neighbours": "4 Ga at 1.87 to 2.08 Å", "Bader_charge_e": -1.31, "shift_from_the_mean_eV": 0.1}, {"share": 0.33, "neighbours": "3 Ga at 1.84 to 1.94 Å", "Bader_charge_e": -1.3, "shift_from_the_mean_eV": 0.12}, {"is_this_atom's": true, "share": 0.33, "neighbours": "3 Ga at 1.84 to 1.94 Å", "Bader_charge_e": -1.3, "shift_from_the_mean_eV": -0.22}]}], "structure_in_r²SCAN": {"shape": "One Al lies on a 6-fold site of Ga, with 6 O at 1.86 to 2.03 Å. One Zr lies on a 6-fold site of Ga, with 6 O at 2.02 to 2.20 Å. Those two atoms are 3.11 Å apart. The site of Ga that holds Al is of kind 2 of 2, which has 6 O at 1.94 to 2.07 Å in the perfect crystal. The site of Ga that holds Zr is of kind 2 of 2, which has 6 O at 1.94 to 2.07 Å in the perfect crystal.", "largest_force_eV_per_Å": 0.04, "triplet_above_the_closed_shell_at_this_structure_and_k_point_eV": 3.65, "nearest_and_most_shifted_atoms": {"columns": "atom, x, y and z (Å from the defect's middle), Bader charge (e), and initial-state shift (eV; Al 2p, Ga 2p, O 1s and Zr 3d) from its own site in the perfect crystal, or for one of the defect's own atoms from its reference", "rows": ["Al1 -0.003 1.553 0.075 +2.53 +0.46", "Zr2 0.003 -1.553 -0.075 +2.67 +0.01", "O3 0.336 2.964 -1.086 -1.40 +0.12", "O4 -1.851 1.470 -0.277 -1.39 +0.24", "O5 0.338 0.127 -1.153 -1.39 +0.58", "O6 -0.168 2.947 1.418 -1.39 +0.22", "O7 1.843 1.470 0.695 -1.39 +0.23", "O8 0.377 -3.191 -1.197 -1.30 +0.67", "O9 -2.014 -1.566 -0.317 -1.31 +0.61", "O10 -0.164 0.042 1.426 -1.40 +0.35", "O11 1.973 -1.554 0.723 -1.34 +0.38", "O12 -0.151 -3.102 1.460 -1.33 +0.39", "Ga13 0.013 4.524 0.034 +2.00 +0.24", "Ga14 1.728 3.001 2.118 +2.00 +0.27", "Ga15 1.756 -0.016 2.144 +2.00 +0.42", "Ga16 0.007 -4.690 0.050 +2.00 +0.45", "O17 -1.078 -1.558 -3.091 -1.30 +0.55", "Ga18 -0.106 0.007 -2.963 +1.91 +0.51", "Ga19 -0.115 -3.127 -2.990 +1.92 +0.47", "Ga20 -2.957 0.014 -0.588 +1.91 +0.43"]}, "references": {"Al_Ga(0)": "One Al lies on a 6-fold site of Ga, with 6 O at 1.88 to 2.00 Å. The site of Ga that holds Al is of kind 2 of 2, which has 6 O at 1.94 to 2.07 Å in the perfect crystal.", "Zr_Ga(+1)": "One Zr lies on a 6-fold site of Ga, with 6 O at 2.02 to 2.18 Å. The site of Ga that holds Zr is of kind 2 of 2, which has 6 O at 1.94 to 2.07 Å in the perfect crystal."}, "primitive_cell_Å": ["0.0000 3.0398 0.0000", "-1.3888 0.0000 5.6410", "6.1283 -1.5199 0.0022"], "supercell_matrix": [[-2, -2, -1], [-4, 1, 0], [1, -1, -2]], "nearest_image_Å": 12.6}, "run_times": ["r²SCAN relaxation in VASP, with core levels and a triplet's single point, 3 runs (170 atoms): 1,700 to 2,228 s each on 16 vCPUs (AMD EPYC, Intel Xeon).", "r²SCAN relaxation of the perfect cell in VASP, with core levels (170 atoms): 1,010 s on 16 vCPUs (AMD EPYC).", "r²SCAN single point in VASP, and its Bader charges in critic2, 4 runs (170 atoms): 614 to 876 s each on 16 vCPUs (AMD EPYC, Intel Xeon).", "r²SCAN single points without a core hole and with each, in VASP, from a semilocal warm-up, 4 runs (170 atoms): 685 to 2,292 s each on 16 vCPUs (AMD EPYC).", "HSE06 single point without a core hole, in VASP, from a semilocal warm-up, 4 runs (170 atoms): 2,395 to 3,447 s each on 16 vCPUs (AMD EPYC, Intel Xeon).", "HSE06 single point with a core hole, in VASP, from a semilocal warm-up, 8 runs (170 atoms): 2,482 to 4,059 s each on 16 vCPUs (AMD EPYC, Intel Xeon).", "PBEsol single points without a core hole and with each, in VASP, from a semilocal warm-up, 4 runs (170 atoms): 481 to 983 s each on 16 vCPUs (AMD EPYC, Intel Xeon).", "PBEsol single point without a core hole, in VASP, from a semilocal warm-up (170 atoms): 371 s on 16 vCPUs (AMD EPYC)."]}